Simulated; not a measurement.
{"formula": "ThAsTe", "space_group": "P4/nmm", "property": "Seebeck coefficient against doping and temperature", "of": {"carriers": "electrons"}, "method": {"name": "Boltzmann equation at a constant relaxation time, on HSE06's bands with spin–orbit coupling, as our own script fitted them to its levels and r²SCAN's", "program": "The DFT code and BoltzTraP2 26.3.1", "known_error": "In our tests on five undoped semimetals at 300 K, it had the wrong sign in two, and missed the measured coefficients by 8 to 79 μV/K, while it gave another, Fe₂VAl, a false gap of about 1 eV. In later tests with the DFT code on ScAs and WSi₂, whose bands overlap by over 1 eV, it had the right signs, and missed their small coefficients by up to 7 μV/K. Our only test on a doped crystal whose bands overlap by over 0.1 eV in r²SCAN was Cu₃SbSe₄, which is really a semiconductor, and there it missed measured coefficients by up to 370 μV/K."}, "notes": ["Each mass is that of one parabolic band with as many electrons and the same conductivity or Seebeck coefficient. Those are of the electrons alone, and count the undoped crystal's own among them.", "While one sign of carrier conducts, the coefficient depends on how the relaxation time changes with energy, and not on its length. The second set of values has scattering in proportion to the density of states, which in doped crystals missed measurements by more, nearly always falling short, and sometimes had the wrong sign. Among undoped semimetals it had the measured sign in CoSi, NbP, NbAs, TaAs and ScAs, but on r²SCAN's bands not in Fe₂VAl.", "Doping only moves the Fermi level in the static crystal's bands, which is crude at 10²¹ per cm³. Phonon drag and polarons are left out, and whether the crystal can be so doped or so heated isn't calculated.", "The remaining notes are on the crystal's structure and ground state.", "A real form can lie above another if it is made at high pressure or temperature. DFT can also misrank two forms, as r²SCAN puts rutile above anatase, and hcp Co above bcc."], "caution": "Some of these results are doubtful; see the notes after them.", "values": {"seebeck_coefficient_microvolt_per_K": null}, "structure": {"origin_choice": 2, "cell": {"a": 4.309, "c": 8.829}, "sites": [["Th", "2c", 0.25, 0.25, 0.2415], ["As", "2a", 0.75, 0.25, 0], ["Te", "2c", 0.25, 0.25, 0.6282]], "relaxed_in": "r²SCAN+rVV10", "starting_structure": "a calculated one from the Materials Project"}, "ground_state": {"method": "r²SCAN+rVV10", "program": "dft", "energy_above_hull_meV_per_atom": 12, "magnetic_order": "none"}, "notes_on_the_results": {"notes": ["The interpolation misses further points by about 44 meV, which is more than our check allows. So the figures are only a guide, and aren't counted as this crystal's values.", "The bands are r²SCAN's, corrected by a fit to HSE06's own levels at 59 k-points. Near the edges the fit misses a point that is left out of it by about 8 meV, on average.", "The bands have an overlap of 3.71 eV, against an overlap of 2.85 eV in r²SCAN with spin–orbit coupling. A narrow gap or an overlap can change much with the method, and these results with it. HSE06 was made self-consistent on a thin k-mesh, which can widen a narrow gap by about 0.05 eV. HSE06 places f bands only roughly, so these results would be unreliable if the narrow f bands of Th lay near a band edge, which this calculation doesn't tell.", "Within 0.3 eV of their bottom, the conduction bands have minima at X (2 valleys). Valleys with a barrier of under 15 meV between them count as one.", "BoltzTraP2 interpolated the bands from 690 k-points that symmetry leaves distinct, and misses further points in and around the overlap by about 44 meV.", "If the real crystal has a gap, even HSE06 may leave it too narrow or closed, since the structure was relaxed without one, which can move the bonds that set it.", "The undoped crystal's own electrons and holes change the coefficient by 10 μV/K or more up to 10²⁰ per cm³ at 300 K, up to 10²⁰ at 600 K and up to 10²⁰ at 900 K, and the second set's often at heavier doping and lower temperature too. Those values, of which some even have their sign reversed, hang on the overlap, and on giving electrons and holes the same relaxation time.", "The undoped values hang on the overlap, and the coefficient above all on the assumption that electrons and holes have the same relaxation time. At 300 and 600 K the two sets disagree even in its sign, so the bands alone don't settle it.", "The values without an axis are for grains of all orientations side by side. It can conduct under 5% as well along c as it does at best, so the coefficient there is of little use, and a few carriers of the other sign can set it.", "The highest power factor is sought among the dopings of 10¹⁷ to 10²¹ per cm³ that give the coefficient the carriers' own sign, and leave the Fermi level within 0.5 eV of the overlap. At 300, 600 and 900 K it is still rising at one of those limits. At 300, 600 and 900 K its coefficient is under 100 μV/K in size, so the carriers' own conduction of heat would leave a poor thermoelectric.", "The remaining notes are on the crystal's structure and ground state.", "The crystal lies 12 meV per atom above another structure of this formula, one built by analogy with a form of UAsTe, in space group I4/mmm."]}, "run_times": {"this_property": ["r²SCAN single point, 2 runs (6 atoms): 8 s (64 k-points) and 14 s (512 k-points) on 4 vCPUs (AMD EPYC).", "r²SCAN single point with band energies (6 atoms, 294 k-points, bands at 144 k-points): 15 s on 4 vCPUs (AMD EPYC).", "r²SCAN+SOC single point with band energies, 10 runs (6 atoms, 294 k-points): from 12 s (bands at 10 k-points) to 28 s (bands at 88 k-points) on 16 vCPUs, summing to 3.1 min.", "Gaussian-process model of a hybrid's correction to the bands, 4 runs: 1 to 2 s each on 4 vCPUs (AMD EPYC), summing to 5 s.", "HSE06+SOC single point with band energies, 3 runs (6 atoms, 32 k-points, light settings): from 42 s (bands at 15 k-points) to 1.9 min (bands at 19 k-points) on 16 vCPUs, summing to 3.4 min.", "BoltzTraP2, band interpolation and Boltzmann transport (6 atoms, 16 bands, 690 irreducible k-points): 16 s on 4 vCPUs (AMD EPYC).", "BoltzTraP2, band interpolation and search for valleys (6 atoms, 16 bands, 690 irreducible k-points): 13 s on 4 vCPUs (AMD EPYC).", "Together these used 1.8 vCPU-hours."]}}